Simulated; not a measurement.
{"material": "amorphous SiO₂/largely crystalline HfO₂ with an oxide layer of Sr, at 10.9×10¹⁴ cations/cm²", "family": "thinner and thicker dipole layers between amorphous silica and largely crystalline hafnia", "design": {"dopant": "Sr", "codopant": null, "share": 50, "cations": 12}, "added_cations_1e14_per_cm2": {"Sr": 10.88}, "method": "Learned potentials made this structure. NEP89 quenched the two films, and PET-MAD relaxed them, and then, with every mass set to 25 u, melted the middle of the stack at 5000 K, held it at 3200 K for 4.5 ps, cooled it to 1400 K in 9 ps and then to 100 K, and relaxed it. r²SCAN at 500 eV (PAW, Γ point, dipole correction) then relaxed it for up to 12 steps, towards 0.12 eV/Å. Atoms tagged 0 stayed where the potentials put them, and those tagged 2 moved as one body. The undoped stacks' and crystalline oxides' values were calculated beforehand in the DFT code, with the same PAW files. A threshold shift is the vacuum step of a blank, which is the same stack with a layer of HfO₂, less this stack's. The blank's layer has as many cations as this one. What HSE06 adds to the blank is taken from a blank with eight. No cell was tested for whether bonds still join the silica to the hafnia.", "check_against_measurements": "At this dose the method failed its check. With La, Al and Y, mean shifts from the blank were 0.37 V off, where predicting no shift gives 0.29, though the three came out in the measured order. From the stack with no layer, which wasn't the check's zero, they were 0.20 V off. The measured values were interpolated or scaled from other doses, and the other elements and quantities are unchecked at this one. Measured with Sr alone, in other stacks: the most negative of five caps of unknown dose (Kirsch et al., Applied Physics Letters, 2008), whose shifts were 0.25 to 0.6 V in size (Sivasubramani et al., VLSI Symposium 2007).", "limits": "There is no silicon channel, gate metal or fixed charge, and the layer was put at the interface by hand. The potentials have no explicit long-range electrostatics. PET-MAD's energies favour large dipoles more than r²SCAN's do, so it probably exaggerates differences between layers. The slab's free faces can set its gap. The melt's height is fixed by an assumed volume for each oxide, which the added thickness mostly repeats.", "note": "This is one small glass. Its step scatters from glass to glass by 0.6 to 1.2 V, depending on the layer, so only the mean of many is a prediction. A state's shares are as the DFT code divides it among the atoms, and another division would give other shares.", "zero_of_the_shifts": "The blank only adds HfO₂ to HfO₂, which should shift nothing, yet its vacuum step lies 0.41 ± 0.05 V from that of the stack with no layer, for an unknown cause. So the zero of these shifts is unsure by about that much, and those from the blank were mostly more negative than the measured ones.", "threshold_shift_of_all_cells_V": {"mean": -1.608, "standard_error": 0.092, "cells": 128, "mean_from_the_stack_with_no_layer": -1.198}, "r2SCAN": {"vacuum_step_hafnia_less_silica_eV": -0.925, "slab_gap_eV": 2.873, "highest_filled_state_shares": {"O": 0.9, "Si": 0.0, "Hf": 0.0, "Sr": 0.09}, "lowest_empty_state_shares": {"O": 0.39, "Si": 0.0, "Hf": 0.61, "Sr": 0.0}, "threshold_shift_V": -0.327, "largest_force_left_eV_per_angstrom": 0.107, "dopants": {"Sr": {"effective_coordination_number": 4.85, "oxygen_bond_angstrom": 2.489, "share_of_its_oxygens_on_Si": 0.41, "share_of_its_oxygens_on_Hf": 0.56}}, "Si_O_Si_bridges": 43, "oxygens_on_one_Si": 10, "O_O_bonds": 0}, "structure_from_the_learned_potentials": {"cell_angstrom": [10.5, 10.5, 31.0], "elements": "O O O O Si O O Si Si Si O O Si O O O O Si Si O O O O O Si Si O Si O O O O O Si Si Si O Si Si Si Si O O O O O O Si O O O O O O O O O O Si Si Si O O Si O O Si O O O Si O O O Hf O O Hf O O O Hf O O Hf O Hf Hf O O O O Hf Hf Hf O O O Hf Hf O O O O O O O Hf Hf Hf Hf O O Hf Hf O O O O Hf O O Hf Hf O Hf O Hf O O O Hf O O O O O O Hf O O O O O Sr Sr O Sr Sr O Sr Sr O O Sr O O O Sr Sr O O Sr Sr O O O Sr", "tags": "010010111110011101101110100110101000000001110010011010100001000001101110212112121222212221121112211222222211111112221111121121121212121222221211111111111111111111111111", "positions_angstrom": [[6.782, 2.084, 7.738], [8.102, 8.606, 11.016], [2.41, 1.189, 8.536], [6.141, 0.869, 5.499], [1.179, 4.836, 12.633], [6.708, 7.78, 6.767], [5.781, 7.892, 11.99], [9.078, 2.376, 11.325], [10.197, 5.024, 10.048], [7.057, 8.928, 12.279], [1.594, 0.619, 13.51], [4.824, 8.987, 5.62], [7.979, 6.825, 7.185], [5.081, 2.242, 12.19], [4.552, 5.993, 10.362], [1.009, 4.857, 10.984], [10.348, 5.186, 8.42], [2.34, 0.502, 9.98], [8.303, 7.284, 10.089], [9.706, 1.882, 8.141], [1.339, 1.296, 10.958], [7.822, 8.846, 13.674], [9.578, 6.428, 10.612], [5.014, 4.557, 7.936], [4.705, 2.03, 10.622], [10.426, 5.354, 6.805], [1.465, 5.712, 6.353], [1.17, 1.788, 12.526], [2.04, 9.426, 9.661], [2.702, 5.34, 8.631], [9.278, 3.713, 10.431], [10.083, 3.88, 6.248], [10.079, 2.208, 12.594], [9.359, 0.531, 8.975], [7.016, 2.098, 6.126], [4.957, 0.007, 6.227], [5.346, 5.989, 5.677], [6.513, 0.741, 8.595], [1.21, 9.049, 8.259], [5.143, 7.518, 6.287], [9.977, 2.309, 6.594], [7.022, 6.336, 10.272], [7.636, 2.425, 12.047], [10.344, 4.961, 13.528], [9.336, 6.486, 6.31], [7.905, 10.429, 8.614], [3.768, 0.705, 10.665], [2.366, 6.455, 7.504], [0.948, 1.643, 6.26], [6.461, 10.461, 12.208], [6.047, 1.425, 9.964], [7.331, 5.355, 7.374], [2.288, 5.872, 13.174], [8.602, 1.874, 5.786], [4.091, 3.407, 10.029], [1.222, 7.476, 8.049], [6.362, 3.542, 5.725], [3.753, 7.246, 7.15], [2.174, 0.802, 6.94], [5.83, 6.324, 11.385], [5.979, 4.816, 6.655], [10.334, 9.829, 8.534], [5.356, 10.391, 7.824], [4.13, 4.898, 9.252], [1.809, 9.721, 6.911], [1.872, 3.263, 12.84], [6.46, 1.5, 12.728], [3.577, 0.885, 6.119], [9.234, 1.0, 10.498], [5.965, 5.266, 12.537], [3.896, 9.939, 16.589], [8.545, 7.534, 8.505], [7.692, 5.526, 23.675], [9.441, 1.556, 21.924], [2.44, 6.645, 23.972], [2.46, 6.803, 21.807], [2.255, 6.156, 17.838], [9.442, 1.393, 23.973], [10.203, 2.838, 16.222], [7.69, 8.052, 23.483], [9.24, 4.037, 21.438], [4.19, 4.061, 25.072], [4.182, 2.804, 23.488], [5.94, 8.017, 25.434], [2.44, 1.396, 23.973], [7.678, 6.399, 19.948], [5.942, 6.643, 23.966], [4.189, 9.31, 25.069], [2.443, 5.211, 25.501], [10.311, 9.778, 20.897], [2.597, 9.301, 20.996], [0.687, 8.051, 23.485], [7.56, 8.006, 21.26], [8.864, 2.634, 17.647], [4.333, 2.735, 21.214], [5.943, 5.209, 25.495], [0.688, 2.802, 23.49], [5.858, 9.209, 21.242], [1.131, 7.919, 17.254], [5.941, 1.394, 23.971], [9.441, 2.766, 25.443], [2.438, 8.018, 25.441], [5.94, 10.458, 25.498], [2.441, 10.46, 25.499], [4.19, 0.279, 23.679], [7.69, 2.802, 23.487], [6.237, 3.877, 20.894], [9.657, 5.525, 20.216], [7.741, 2.607, 21.365], [0.524, 2.678, 21.242], [4.183, 8.198, 21.43], [5.669, 5.28, 18.111], [3.67, 4.425, 15.802], [0.69, 9.307, 25.07], [7.691, 9.306, 25.068], [9.441, 10.456, 25.5], [0.268, 1.696, 19.488], [10.219, 6.677, 16.695], [5.906, 6.755, 21.836], [9.474, 0.002, 19.212], [9.455, 7.058, 21.8], [7.691, 0.277, 23.681], [2.425, 5.89, 19.822], [5.69, 5.569, 20.017], [9.44, 8.015, 25.438], [0.83, 8.278, 21.411], [1.036, 4.49, 20.392], [7.692, 4.06, 25.068], [5.97, 1.553, 21.838], [9.439, 5.209, 25.497], [4.307, 1.858, 19.494], [0.691, 4.058, 25.074], [2.412, 1.959, 21.674], [5.939, 2.769, 25.439], [5.312, 10.461, 17.244], [0.691, 0.275, 23.68], [0.692, 5.524, 23.681], [2.439, 2.768, 25.445], [9.442, 6.643, 23.968], [4.182, 8.054, 23.485], [8.017, 9.166, 19.68], [4.189, 5.528, 23.68], [0.417, 9.588, 18.111], [0.636, 7.057, 19.766], [6.1, 0.217, 19.444], [6.978, 10.248, 15.553], [8.035, 1.706, 19.57], [1.214, 4.673, 15.99], [0.629, 0.573, 15.822], [8.791, 0.565, 17.29], [2.717, 8.815, 13.535], [4.12, 4.214, 13.504], [4.333, 9.194, 15.196], [6.532, 1.725, 14.294], [2.363, 0.403, 19.162], [4.209, 7.06, 19.767], [7.684, 6.03, 15.096], [1.173, 8.574, 15.374], [4.364, 6.581, 16.611], [8.075, 3.902, 14.314], [3.16, 8.782, 17.52], [7.327, 3.257, 16.722], [4.901, 2.902, 17.148], [9.515, 7.188, 14.329], [3.835, 4.535, 20.398], [9.259, 4.412, 18.645], [2.91, 0.746, 16.627], [7.928, 5.915, 17.311]]}, "structure_after_r2SCAN": {"cell_angstrom": [10.5, 10.5, 31.0], "elements": "O O O O Si O O Si Si Si O O Si O O O O Si Si O O O O O Si Si O Si O O O O O Si Si Si O Si Si Si Si O O O O O O Si O O O O O O O O O O Si Si Si O O Si O O Si O O O Si O O O Hf O O Hf O O O Hf O O Hf O Hf Hf O O O O Hf Hf Hf O O O Hf Hf O O O O O O O Hf Hf Hf Hf O O Hf Hf O O O O Hf O O Hf Hf O Hf O Hf O O O Hf O O O O O O Hf O O O O O Sr Sr O Sr Sr O Sr Sr O O Sr O O O Sr Sr O O Sr Sr O O O Sr", "tags": "010010111110011101101110100110101000000001110010011010100001000001101110212112121222212221121112211222222211111112221111121121121212121222221211111111111111111111111111", "positions_angstrom": [[6.782, 2.084, 7.738], [8.164, 8.587, 10.974], [2.41, 1.189, 8.536], [6.141, 0.869, 5.499], [1.391, 4.784, 12.566], [6.708, 7.78, 6.767], [5.837, 7.886, 11.954], [9.168, 2.338, 11.345], [10.269, 5.004, 10.053], [7.155, 8.865, 12.262], [1.75, 0.536, 13.429], [4.824, 8.987, 5.62], [7.979, 6.825, 7.185], [5.169, 2.159, 12.205], [4.577, 6.034, 10.304], [1.122, 4.863, 10.931], [10.348, 5.186, 8.42], [2.37, 0.486, 9.97], [8.348, 7.25, 10.082], [9.706, 1.882, 8.141], [1.354, 1.282, 10.918], [7.974, 8.694, 13.615], [9.618, 6.393, 10.615], [5.014, 4.557, 7.936], [4.743, 2.023, 10.642], [10.426, 5.354, 6.805], [1.465, 5.712, 6.353], [1.277, 1.731, 12.502], [2.072, 9.415, 9.638], [2.702, 5.34, 8.631], [9.382, 3.678, 10.461], [10.083, 3.88, 6.248], [10.179, 2.15, 12.613], [9.359, 0.531, 8.975], [7.016, 2.098, 6.126], [4.957, 0.007, 6.227], [5.346, 5.989, 5.677], [6.513, 0.741, 8.595], [1.21, 9.049, 8.259], [5.143, 7.518, 6.287], [9.977, 2.309, 6.594], [7.058, 6.318, 10.23], [7.727, 2.393, 12.07], [10.593, 4.894, 13.506], [9.336, 6.486, 6.31], [7.905, 10.429, 8.614], [3.795, 0.705, 10.658], [2.366, 6.455, 7.504], [0.948, 1.643, 6.26], [6.596, 10.412, 12.233], [6.074, 1.42, 9.968], [7.331, 5.355, 7.374], [2.538, 5.792, 13.061], [8.602, 1.874, 5.786], [4.133, 3.416, 10.065], [1.222, 7.476, 8.049], [6.362, 3.542, 5.725], [3.753, 7.246, 7.15], [2.174, 0.802, 6.94], [5.86, 6.322, 11.332], [5.979, 4.816, 6.655], [10.334, 9.829, 8.534], [5.356, 10.391, 7.824], [4.13, 4.898, 9.252], [1.809, 9.721, 6.911], [2.025, 3.191, 12.748], [6.56, 1.45, 12.746], [3.577, 0.885, 6.119], [9.267, 0.97, 10.504], [6.013, 5.252, 12.457], [4.288, 9.688, 16.496], [8.545, 7.534, 8.505], [8.121, 5.175, 23.552], [9.863, 1.234, 21.792], [2.869, 6.294, 23.849], [2.891, 6.476, 21.684], [2.644, 5.92, 17.736], [9.871, 1.042, 23.85], [10.554, 2.606, 16.077], [8.119, 7.701, 23.36], [9.663, 3.73, 21.31], [4.619, 3.71, 24.949], [4.611, 2.454, 23.366], [6.37, 7.667, 25.312], [2.869, 1.045, 23.85], [8.099, 6.09, 19.834], [6.371, 6.293, 23.844], [4.619, 8.959, 24.947], [2.872, 4.86, 25.379], [10.787, 9.492, 20.784], [3.036, 8.978, 20.896], [1.116, 7.7, 23.363], [7.993, 7.677, 21.145], [9.284, 2.369, 17.56], [4.764, 2.426, 21.095], [6.373, 4.858, 25.372], [1.118, 2.451, 23.368], [6.289, 8.875, 21.129], [1.523, 7.678, 17.164], [6.371, 1.043, 23.849], [9.87, 2.415, 25.32], [2.867, 7.667, 25.318], [6.37, 10.107, 25.375], [2.871, 10.109, 25.376], [4.619, -0.072, 23.557], [8.119, 2.451, 23.365], [6.652, 3.559, 20.785], [10.099, 5.224, 20.1], [8.162, 2.305, 21.261], [0.948, 2.383, 21.13], [4.617, 7.87, 21.312], [6.076, 4.985, 18.007], [3.971, 4.227, 15.761], [1.12, 8.956, 24.947], [8.12, 8.955, 24.946], [9.871, 10.106, 25.377], [0.696, 1.444, 19.363], [10.561, 6.487, 16.623], [6.329, 6.422, 21.718], [9.898, -0.262, 19.139], [9.888, 6.737, 21.686], [8.12, -0.074, 23.558], [2.847, 5.589, 19.708], [6.095, 5.247, 19.906], [9.869, 7.664, 25.315], [1.261, 7.972, 21.302], [1.461, 4.193, 20.285], [8.121, 3.709, 24.945], [6.402, 1.226, 21.715], [9.869, 4.858, 25.374], [4.745, 1.557, 19.381], [1.12, 3.707, 24.952], [2.837, 1.642, 21.54], [6.369, 2.418, 25.317], [5.72, 10.134, 17.17], [1.12, -0.076, 23.557], [1.122, 5.173, 23.558], [2.869, 2.418, 25.322], [9.872, 6.292, 23.845], [4.611, 7.703, 23.363], [8.466, 8.876, 19.609], [4.619, 5.177, 23.558], [0.838, 9.341, 18.03], [1.062, 6.77, 19.658], [6.531, -0.083, 19.357], [7.355, 10.136, 15.478], [8.461, 1.428, 19.458], [1.524, 4.488, 15.939], [1.042, 0.346, 15.786], [9.224, 0.3, 17.188], [3.036, 8.603, 13.431], [4.306, 4.102, 13.474], [4.671, 8.984, 15.076], [6.649, 1.65, 14.317], [2.79, 0.116, 19.091], [4.631, 6.748, 19.64], [7.951, 5.814, 15.052], [1.548, 8.366, 15.299], [4.782, 6.354, 16.528], [8.461, 3.675, 14.354], [3.543, 8.542, 17.432], [7.729, 2.978, 16.669], [5.26, 2.624, 16.981], [9.726, 7.057, 14.291], [4.248, 4.221, 20.282], [9.732, 4.157, 18.499], [3.351, 0.527, 16.551], [8.312, 5.674, 17.254]]}, "run_times": ["melt and quench of 2 cells with the learned potential PET-MAD, 64 runs (168 atoms): 3,206 to 5,577 s each on 4 vCPUs (AMD EPYC, Intel Xeon).", "r²SCAN relaxation, 128 runs (168 atoms): 98 to 1,326 s each on 16 vCPUs (AMD EPYC, Intel Xeon).", "HSE06 single point, 4 runs (168 atoms): 426 to 1,154 s each on 16 vCPUs (AMD EPYC, Intel Xeon)."]}